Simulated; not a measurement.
{"property": "local vibrational modes of a defect", "host": "germanium", "formula": "Ge", "defect": "N on a site of Ge", "symbol": "N_Ge", "charge": "+1", "space_group_of_the_host": "Fd-3m", "series": ["Local modes of an atom on a site of Ge in germanium", "Local modes of N_Ge in germanium, by charge", "Local modes of N_Ge(+1) across hosts"], "method": "Every value is calculated by DFT, and not measured, in the plane-wave PAW program VASP 6.6.1, and is in the meta-GGA r²SCAN unless it's under another method's name. The cell has 64 sites, on the measured lattice (at 298 K, doi:10.1107/S0021889875010965), with a shifted 2×2×2 k-mesh, a cutoff of 500 eV and the PAW files Ge_d and N_GW_new. Its charge has a uniform background, and its forces no correction for that. Each run began with a rough one in PBEsol, from neutral atoms, whose mismatch in charge can set off a BRMIX warning there. The form and spin that it starts from were the lowest at this charge in HSE06, in a search of many sites, shapes and spins in our DFT code, on an earlier build, in which this charge is stable for some Fermi levels. That leaves out states whose carrier spreads into the host's bands. Such a search misses a lower form in about 4% of cases. r²SCAN relaxed that start, and moved the light atom (N#1) by ±0.02 Å along three axes. The other force constants began as the perfect supercell's in r²SCAN, with guessed springs for new bonds. Those that a local mode needs were then calculated, by further moves along it, until at least 95% of it lay along calculated moves. That analysis is by our own code. To compare methods, r²SCAN, the screened hybrid HSE06 and the GGAs PBEsol and RPBE were each set to relax the defect in a cell of 64 sites with one k-point, and to move it there along the highest of those modes, up to three (only the highest of a degenerate set), allowing for a small change in their shape. All keep that one lattice. Each method's own would change its values. There is no dispersion term, spin–orbit coupling, temperature or zero-point expansion of the lattice.", "lab_check": "For modes of heavier atoms, r²SCAN passed a check against 45 measured lines in semiconductors, with none in an oxide. It found no mode for one. Its harmonic values of the rest were 2.0% off on average and 9% at worst, and its changes between defects in one host were 8% off, with the right sign in 269 of the 270 that were over 3%. HSE06 was about 2% off, and PBEsol and RPBE 3 to 4% too low. Over both H and heavier atoms, 45 isotope shifts were 4.6% off. Most of the measured lines were read in abstracts, reviews and tables, and no mode in a gap of the host's bands was among them.", "known_error": "No larger cell was tried in this host. In silicon, a cell of this size with this k-mesh mostly gave wavenumbers up to 3% lower than one of 216 sites, and another structure for H beside Pt or Ag. Harder PAW files at 950 eV changed 115 defects' modes by 0.5% on average and 7% at most. Moving every atom changed three defects' by at most 0.2%. A mode near a band's edge can count as local in one cell and not in another, and one can be missed if it's weakly localised, above all in a gap, or if it lies mostly on a displaced neighbour. Under 1,000 cm⁻¹ HSE06's values, which come from its forces, are now and then rough. ", "definitions": "A local mode here lies outside the perfect crystal's phonon bands (over 1% above their top, or in a gap and 2.5% clear of them), and has at least 30% of its kinetic energy on the light atoms and their neighbours. The defect's other atoms may have modes of their own, which are given apart, and only where they were calculated and lie over 2% above the bands. The point group is that of the atoms within about 3 Å of the defect, to 0.05 Å. Modes that it makes degenerate are given as one, at their mean, since the cell's shape and its k-points can split them, and can lower the point group too. Wavenumbers are harmonic unless they're called anharmonic, and are for each element's commonest isotope. Whether a mode shows in infrared absorption or Raman scattering isn't calculated. A light atom's force constants and own wavenumbers are with every other atom held, along its three principal axes, and aren't lines of a spectrum. Its quartiles are those of the wavenumbers among which its kinetic energy along that axis is shared once all atoms move. Inside the host's bands these are rough, since they rest mostly on the perfect crystal's force constants, and are no sharp lines. A small v is a vacancy.", "structure_in_r²SCAN": {"shape": "One N lies on a 4-fold site of Ge, with 4 Ge at 2.14 Å.", "point_group": "Td", "atoms_Å": {"N#1": "0.000 0.000 0.000", "Ge#2": "1.236 1.236 1.236", "Ge#3": "-1.236 -1.236 1.237", "Ge#4": "1.236 -1.236 -1.236", "Ge#5": "-1.237 1.237 -1.237"}, "largest_force_left_eV/Å": 0.005}, "electrons_in_r²SCAN": {"net_spin_μB": 0, "least_gap_within_one_spin_at_the_k_point_eV": 0.39, "energies_of_other_net_spins_above_it_unrelaxed_with_64_sites_and_one_k_point_eV": {"2 μB": 0.34}}, "top_of_the_host's_phonon_bands_in_r²SCAN": "297 cm⁻¹, from the force constants of a perfect cell of 216 sites.", "local_modes": [{"r²SCAN_wavenumber_cm⁻¹": 387, "degeneracy": 3, "split_in_this_cell_into_cm⁻¹": [388, 387, 386], "lies": "30% above the host's phonon bands", "shares_of_its_kinetic_energy": {"N#1": 0.89, "Ge#2": 0.02, "Ge#3": 0.02, "Ge#4": 0.02, "Ge#5": 0.02}, "isotopes_in_r²SCAN": [{"change": "¹⁵N in place of ¹⁴N at N#1", "wavenumber_cm⁻¹": 375, "shift_cm⁻¹": -11.5}], "by_method_with_64_sites_and_one_k_point_cm⁻¹": {"r²SCAN": 396, "HSE06": 417, "PBEsol": 380, "RPBE": 392}, "methods'_range_as_%_of_their_mean": 9.3}], "light_atoms_in_r²SCAN": [{"atom": "N#1", "neighbours_Å": {"Ge#2": 2.14, "Ge#4": 2.141, "Ge#3": 2.142, "Ge#5": 2.142}, "principal_axes": [{"axis": "-0.60 0.67 -0.44", "force_constant_eV/Å²": 7.13, "own_wavenumber_cm⁻¹": 372, "quartiles_cm⁻¹": [390, 390, 390]}, {"axis": "-0.64 -0.07 0.77", "force_constant_eV/Å²": 7.1, "own_wavenumber_cm⁻¹": 371, "quartiles_cm⁻¹": [390, 390, 390]}, {"axis": "-0.48 -0.74 -0.47", "force_constant_eV/Å²": 7.07, "own_wavenumber_cm⁻¹": 370, "quartiles_cm⁻¹": [390, 390, 390]}]}], "bonds_by_method_with_64_sites_and_one_k_point_Å": {"mean from N#1 to Ge#2, Ge#4, Ge#3 and Ge#5": {"r²SCAN": 2.14, "HSE06": 2.127, "PBEsol": 2.126, "RPBE": 2.137}}, "host_crystal": {"primitive_cell_Å": ["0.0000 2.8289 -2.8289", "-2.8285 -2.8288 0.0000", "0.0000 2.8289 2.8289"], "supercell_matrices": {"64 sites": [[2, 4, 2], [2, 0, 2], [2, 0, -2]]}}, "run_times": ["r²SCAN relaxation, force constants and local modes, in VASP, in the small cell, on a 2×2×2 k-mesh (64 atoms): 7,354 s on 32 vCPUs (Intel Xeon).", "r²SCAN relaxation and displacements, in VASP, in the small cell (64 atoms): 1,784 s on 16 vCPUs (AMD EPYC).", "HSE06 relaxation and displacements, in VASP, in the small cell (64 atoms): 1,952 s on 32 vCPUs (AMD EPYC).", "PBEsol relaxation and displacements, in VASP, in the small cell (64 atoms): 328 s on 16 vCPUs (AMD EPYC).", "RPBE relaxation and displacements, in VASP, in the small cell (64 atoms): 350 s on 16 vCPUs (AMD EPYC).", "r²SCAN single point at another spin, in VASP, in the small cell (64 atoms): 194 s on 32 vCPUs (AMD EPYC)."]}